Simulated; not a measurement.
{"formula": "TcO3F", "space_group": "P2_1/c", "property": "spin–orbit splittings at the band edges", "method": {"name": "r²SCAN with spin–orbit coupling", "program": "dft", "known_error": "In our tests on 11 semiconductors with no atom heavier than tellurium, r²SCAN's split-off energies were typically 5% under the measured ones (in Carrier and Wei, arXiv:cond-mat/0403409), while its gaps are usually too narrow, and its spin splittings have had only one test against measurement (Sakano et al., arXiv:1205.3005)."}, "notes": ["The bands, and so the gap, were made self-consistent with spin–orbit coupling, with no atom moved.", "The crystal has an inversion, which with time reversal keeps every level twofold, so no band's spins are split.", "Coordinates of k are in the reciprocal axes of the conventional cell.", "The remaining notes are on the crystal's structure and ground state.", "The gap in r²SCAN+rVV10 is typically 20 to 30% too narrow, by our tests."], "values": {"r²SCAN_gap_without_the_coupling_eV": 2.88, "r²SCAN_gap_with_the_coupling_eV": 2.87, "valence_top_at": "near k = (0, 0.08, 0)", "conduction_bottom_at": "near k = (0.42, 0, 0.33)", "valence_spin_splitting_meV": 0, "valence_spin_splitting_coefficient_α_eV_Å": 0, "conduction_spin_splitting_meV": 0, "conduction_spin_splitting_coefficient_α_eV_Å": 0}, "structure": {"cell": {"a": 5.683, "b": 4.994, "c": 9.182, "beta": 93.9}, "sites": [["Tc", "4e", 0.1785, 0.0761, 0.3603], ["O", "4e", 0.0408, 0.215, 0.2049], ["O", "4e", 0.2923, 0.1607, 0.9512], ["O", "4e", 0.4092, 0.5928, 0.8053], ["F", "4e", 0.1579, 0.6388, 0.0455]], "relaxed_in": "r²SCAN+rVV10", "starting_structure": "a measured one from the Crystallography Open Database"}, "ground_state": {"method": "r²SCAN+rVV10", "program": "dft", "energy_above_hull_meV_per_atom": 0, "magnetic_order": "none"}, "notes_on_the_results": {"notes": ["Without the coupling, neither edge is a threefold level that lies clear of the other bands, so no split-off energy is given."]}, "run_times": {"this_property": ["r²SCAN single point (20 atoms, 36 k-points): 8 s on 4 vCPUs (AMD EPYC).", "r²SCAN single point (20 atoms, 150 k-points): 10 s on 16 vCPUs (AMD EPYC).", "r²SCAN single point with band energies, 2 runs (20 atoms, 36 k-points): 6 s (bands at 40 k-points) and 8 s (bands at 92 k-points) on 16 vCPUs (AMD EPYC).", "r²SCAN single point with band energies (20 atoms, 36 k-points, bands at 25 k-points): 17 s on 4 vCPUs (AMD EPYC).", "r²SCAN+SOC single point with band energies (20 atoms, 36 k-points, with a search for the band edges over many further k-points): 17 s on 16 vCPUs (AMD EPYC).", "Together these used 13 vCPU-minutes."]}}